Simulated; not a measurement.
{"formula": "IrSi", "space_group": "Pnma", "property": "magnetic order and moments", "units": {"net spin moment": "μB per formula unit"}, "notes": ["The measured volume is a single paper's, mostly at room temperature, and other papers' can differ from it by 1 or 2%.", "A ground state's magnetic order is among collinear orders.", "A ground state's net spin moment is of the spins alone.", "A hybrid's magnetic order is among a few collinear orders from r²SCAN's search.", "The starting structure is a measured one from the Crystallography Open Database, with 8 atoms in the primitive cell.", "Each ground state has the lowest of a few collinear magnetic orders, which needn't be the real crystal's.", "A method without structure_from relaxed the crystal itself. Its time sums all of its runs on this crystal, with any search of magnetic orders. A method with structure_from starts from that ground state, whose runs its time leaves out, and so does one with relaxed_again_from, which then relaxes the crystal by its own method. Runs on elements and free atoms, which many crystals share, are mostly left out too. Machines differ, so like runs' times can differ severalfold. K-points are counted before symmetry."], "calculated": {"the local density approximation": [{"method": "LDA", "program": "our DFT code", "values": {"magnetic order": "none", "net spin moment": 0.0}, "volume_above_measured_percent": -1.5, "vCPU_hours": 0.1, "longest_run": "Our DFT code, LDA relaxation (8 atoms, 320 k-points, 9 steps): 15 s on 4 vCPUs (AMD EPYC)"}], "GGAs": [{"method": "AM05", "program": "VASP 6.6.1", "values": {"magnetic order": "none", "net spin moment": 0.0}, "volume_above_measured_percent": -0.9}, {"method": "BLYP", "program": "our DFT code", "values": {"magnetic order": "none", "net spin moment": 0.0}, "volume_above_measured_percent": 10.2, "vCPU_hours": 0.11, "longest_run": "Our DFT code, BLYP relaxation (8 atoms, 320 k-points, 8 steps): 15 s on 4 vCPUs (AMD EPYC)"}, {"method": "PBE", "program": "VASP 6.6.1", "values": {"magnetic order": "none", "net spin moment": 0.0}, "volume_above_measured_percent": 2.8}, {"method": "PBE", "program": "our DFT code", "values": {"magnetic order": "none", "net spin moment": 0.0}, "volume_above_measured_percent": 2.9, "vCPU_hours": 0.12, "longest_run": "Our DFT code, PBE relaxation (8 atoms, 320 k-points, 9 steps): 16 s on 4 vCPUs (AMD EPYC)"}, {"method": "PBEsol", "program": "our DFT code", "values": {"magnetic order": "none", "net spin moment": 0.0}, "volume_above_measured_percent": 0.0, "vCPU_hours": 0.09, "longest_run": "Our DFT code, PBEsol relaxation (8 atoms, 320 k-points, 8 steps): 14 s on 4 vCPUs (AMD EPYC)"}, {"method": "PBEsol", "program": "VASP 6.6.1", "values": {"magnetic order": "none", "net spin moment": 0.0}, "volume_above_measured_percent": 0.1}, {"method": "revPBE", "program": "our DFT code", "values": {"magnetic order": "none", "net spin moment": 0.0}, "volume_above_measured_percent": 3.8, "vCPU_hours": 0.071, "longest_run": "Our DFT code, revPBE relaxation (8 atoms, 320 k-points, 8 steps): 16 s on 4 vCPUs (AMD EPYC)"}, {"method": "RPBE", "program": "our DFT code", "values": {"magnetic order": "none", "net spin moment": 0.0}, "volume_above_measured_percent": 4.2, "vCPU_hours": 0.077, "longest_run": "Our DFT code, RPBE relaxation (8 atoms, 320 k-points, 9 steps): 17 s on 4 vCPUs (AMD EPYC)"}], "GGAs with dispersion forces": [{"method": "BEEF-vdW", "program": "VASP 6.6.1", "values": {"magnetic order": "none", "net spin moment": 0.0}, "volume_above_measured_percent": 2.9}, {"method": "optB86b-vdW", "program": "VASP 6.6.1", "values": {"magnetic order": "none", "net spin moment": 0.0}, "volume_above_measured_percent": 2.0}, {"method": "optB88-vdW", "program": "VASP 6.6.1", "values": {"magnetic order": "none", "net spin moment": 0.0}, "volume_above_measured_percent": 4.7}, {"method": "PBE+D3", "program": "our DFT code", "values": {"magnetic order": "none", "net spin moment": 0.0}, "volume_above_measured_percent": -0.3, "vCPU_hours": 0.099, "longest_run": "Our DFT code, PBE+D3 single point with band energies (8 atoms, 400 k-points, bands at 325 k-points): 16 s on 4 vCPUs (AMD EPYC)"}, {"method": "rev-vdW-DF2", "program": "VASP 6.6.1", "values": {"magnetic order": "none", "net spin moment": 0.0}, "volume_above_measured_percent": 2.2}, {"method": "revPBE+D3", "program": "our DFT code", "values": {"magnetic order": "none", "net spin moment": 0.0}, "volume_above_measured_percent": -2.1, "vCPU_hours": 0.089, "longest_run": "Our DFT code, revPBE+D3 relaxation (8 atoms, 320 k-points, 9 steps): 15 s on 4 vCPUs (AMD EPYC)"}, {"method": "rVV10", "program": "VASP 6.6.1", "values": {"magnetic order": "none", "net spin moment": 0.0}, "volume_above_measured_percent": 5.9}, {"method": "vdW-DF-cx", "program": "VASP 6.6.1", "values": {"magnetic order": "none", "net spin moment": 0.0}, "volume_above_measured_percent": 1.0}, {"method": "vdW-DF2", "program": "VASP 6.6.1", "values": {"magnetic order": "none", "net spin moment": 0.0}, "volume_above_measured_percent": 13.6}, {"method": "vdW-DF3-opt2", "program": "VASP 6.6.1", "values": {"magnetic order": "none", "net spin moment": 0.0}, "volume_above_measured_percent": 2.0}], "meta-GGAs": [{"method": "LAK", "program": "VASP 6.6.1", "qualified_as": {"net spin moment": "in its own antiferromagnetic order"}, "values": {"magnetic order": "antiferromagnetic", "net spin moment": 0.0}, "volume_above_measured_percent": 2.0}, {"method": "MS2", "program": "VASP 6.6.1", "values": {"magnetic order": "none", "net spin moment": 0.0}, "volume_above_measured_percent": -0.6}, {"method": "OFR2", "program": "VASP 6.6.1", "values": {"magnetic order": "none", "net spin moment": 0.0}, "volume_above_measured_percent": 0.8}, {"method": "revTPSS", "program": "VASP 6.6.1", "values": {"magnetic order": "none", "net spin moment": 0.0}, "volume_above_measured_percent": -1.0}, {"method": "r²SCAN", "program": "our DFT code", "values": {"magnetic order": "none", "net spin moment": 0.0}, "volume_above_measured_percent": 0.9, "vCPU_hours": 0.1, "longest_run": "Our DFT code, r²SCAN single point with band energies (8 atoms, 400 k-points, bands at 325 k-points): 20 s on 4 vCPUs (Intel Xeon 6975P-C)"}, {"method": "r²SCAN", "program": "VASP 6.6.1", "values": {"magnetic order": "none", "net spin moment": 0.0}, "volume_above_measured_percent": 1.0}, {"method": "r²SCAN", "program": "ABINIT 10.8.3", "values": {"magnetic order": "none", "net spin moment": 0.0}, "volume_above_measured_percent": 1.0}, {"method": "r²SCAN+D3", "program": "our DFT code", "values": {"magnetic order": "none", "net spin moment": 0.0}, "volume_above_measured_percent": -0.5, "vCPU_hours": 0.13, "longest_run": "Our DFT code, r²SCAN+D3 single point (8 atoms, 792 k-points): 13 s on 4 vCPUs (AMD EPYC)"}, {"method": "r²SCAN+D4", "program": "our DFT code", "values": {"magnetic order": "none", "net spin moment": 0.0}, "volume_above_measured_percent": 0.0, "vCPU_hours": 0.12, "longest_run": "Our DFT code, r²SCAN+D4 single point (8 atoms, 792 k-points): 15 s on 4 vCPUs (AMD EPYC)"}, {"method": "r²SCAN+rVV10", "program": "our DFT code", "values": {"magnetic order": "none", "net spin moment": 0.0}, "volume_above_measured_percent": 0.2, "vCPU_hours": 0.15, "longest_run": "Our DFT code, r²SCAN+rVV10 single point (8 atoms, 792 k-points): 15 s on 4 vCPUs (AMD EPYC)"}, {"method": "r²SCAN-L", "program": "VASP 6.6.1", "values": {"magnetic order": "none", "net spin moment": 0.0}, "volume_above_measured_percent": 2.9}, {"method": "SCAN", "program": "VASP 6.6.1", "values": {"magnetic order": "none", "net spin moment": 0.0}, "volume_above_measured_percent": -0.5}], "hybrid functionals": [{"method": "B3LYP", "program": "our DFT code", "values": {"magnetic order": "none", "net spin moment": 0.0}, "volume_above_measured_percent": 5.3, "vCPU_hours": 2.2, "longest_run": "Our DFT code, B3LYP relaxation (8 atoms, 108 k-points, 11 steps): 3.4 min on 16 vCPUs (AMD EPYC)"}, {"method": "HSE06", "program": "our DFT code", "qualified_as": {"magnetic order": "with moments that are too faint to trust"}, "values": {"magnetic order": "ferromagnetic", "net spin moment": 0.13}, "volume_above_measured_percent": -0.8, "vCPU_hours": 4.4, "longest_run": "Our DFT code, HSE06 relaxation (8 atoms, 108 k-points, spin-polarised, 7 steps): 5.3 min on 16 vCPUs (AMD EPYC)"}, {"method": "HSE06", "program": "VASP 6.6.1", "qualified_as": {"magnetic order": "its energy against the other sort of order wasn't established"}, "values": {"magnetic order": "ferromagnetic", "net spin moment": 0.25}, "volume_above_measured_percent": -0.9}, {"method": "HSE06+D3", "program": "our DFT code", "qualified_as": {"magnetic order": "with moments that are too faint to trust"}, "values": {"magnetic order": "ferromagnetic", "net spin moment": 0.13}, "volume_above_measured_percent": -4.3, "vCPU_hours": 3.4, "longest_run": "Our DFT code, HSE06+D3 relaxation (8 atoms, 108 k-points, spin-polarised, 7 steps): 5.2 min on 16 vCPUs (AMD EPYC)"}, {"method": "HSEsol", "program": "our DFT code", "qualified_as": {"magnetic order": "with moments that are too faint to trust"}, "values": {"magnetic order": "ferromagnetic", "net spin moment": 0.13}, "volume_above_measured_percent": -2.4, "vCPU_hours": 3.4, "longest_run": "Our DFT code, HSEsol relaxation (8 atoms, 108 k-points, spin-polarised, 7 steps): 5.0 min on 16 vCPUs (AMD EPYC)"}, {"method": "PBE0", "program": "our DFT code", "values": {"magnetic order": "none", "net spin moment": 0.0}, "volume_above_measured_percent": -0.9, "vCPU_hours": 1.8, "longest_run": "Our DFT code, PBE0 relaxation (8 atoms, 108 k-points, 8 steps): 2.9 min on 16 vCPUs (AMD EPYC)"}, {"method": "r²SCAN0", "program": "our DFT code", "values": {"magnetic order": "none", "net spin moment": 0.0}, "volume_above_measured_percent": -1.7, "vCPU_hours": 1.6, "longest_run": "Our DFT code, r²SCAN0 relaxation (8 atoms, 108 k-points, 8 steps): 2.2 min on 16 vCPUs (AMD EPYC)"}, {"method": "r²SCANh", "program": "our DFT code", "values": {"magnetic order": "none", "net spin moment": 0.0}, "volume_above_measured_percent": -0.1, "vCPU_hours": 2.1, "longest_run": "Our DFT code, r²SCANh single point (8 atoms, 108 k-points, spin-polarised): 3.9 min on 16 vCPUs (Intel Xeon)"}]}}